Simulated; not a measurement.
{"formula": "CeAsO4", "space_group": "P2_1/c", "property": "a calculation that gave no result", "of": {"calculation": "the phonons' Boltzmann equation", "settings": {"functional": "r2SCAN+U", "temperature": 300, "grain": 100}}, "method": {"name": "the phonons' Boltzmann equation, for the crystal as relaxed in r²SCAN+U (U = 1 eV on Ce)", "program": "dft"}, "notes": ["The remaining notes are on the crystal's structure and ground state.", "A real form can lie above another if it is made at high pressure or temperature. DFT can also misrank two forms, as r²SCAN puts rutile above anatase, and hcp Co above bcc.", "In our tests on UO₂, CeO₂ and CeF₃, the gap in r²SCAN+U was about 1 to 3 eV too narrow (against the measured gaps in Chen and Kaltsoyannis, J. Phys. Chem. C 126, 11426, 2022; Lukens et al., Chemical Science, 2023; and Itoh et al., Journal of Luminescence, 2009).", "r²SCAN+U can choose the wrong magnetic order, or give one to a crystal that really has none."], "caution": "The crystal's structure or ground state is in some doubt; see the notes after the results.", "structure": {"cell": {"a": 6.739, "b": 7.185, "c": 8.397, "beta": 126.37}, "sites": [["Ce", "4e", 0.1829, 0.153, 0.2817], ["As", "4e", 0.3115, 0.6632, 0.1971], ["O", "4e", 0.1093, 0.6575, 0.6104], ["O", "4e", 0.1785, 0.0027, 0.7471], ["O", "4e", 0.3443, 0.6085, 0.0178], ["O", "4e", 0.3941, 0.2141, 0.1174]], "relaxed_in": "r²SCAN+U (U = 1 eV on Ce)", "starting_structure": "a measured one from the Crystallography Open Database"}, "ground_state": {"method": "r²SCAN+U", "program": "dft", "energy_above_hull_meV_per_atom": 6, "magnetic_order": "ferromagnetic", "kind_of_order_is_decided_in_this_method": false}, "notes_on_the_results": {"notes": ["The conductivity isn't settled, since the calculation of too many of the first displaced supercells failed.", "The remaining notes are on the crystal's structure and ground state.", "The crystal lies 6 meV per atom above another structure of this formula, one from the Materials Project in space group P2_1/c, which starts out like this one and relaxes to a lower minimum.", "The magnetic order is undecided, since the lowest states are too close to rank with confidence.", "The gap depends on the order: in r²SCAN+U and on the same k-points, another state, with opposed spins and no net moment, has a gap that is 0.05 eV wider.", "The lower structure of this formula is probably the crystal itself, calculated on other k-points, so the energy above the hull may be only their error."]}, "run_times": {"this_calculation": ["Drawing of randomly displaced supercells: 3 s on 4 vCPUs (AMD EPYC).", "r²SCAN+U single point, with its SCF unconverged, 5 runs (2×2×2 k-mesh, spin-polarised): from 7.7 min (72 atoms) to 1.7 h (120 atoms) on 16 vCPUs (Intel Xeon), summing to 4.5 h.", "r²SCAN+U single point, 3 runs (2×2×2 k-mesh, spin-polarised): from 40 min (72 atoms) to 4.1 h (120 atoms) on 32 vCPUs (Intel Xeon), summing to 5.6 h.", "r²SCAN+U single point, out of memory (120 atoms, 2×2×2 k-mesh, spin-polarised): 3 s on 32 vCPUs (Intel Xeon).", "Together these used 251 vCPU-hours."]}}